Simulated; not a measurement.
{"reaction": "La(SiH3)Cl2 → LaCl2 + SiH3", "what": "Loss of SiH3 from dichloro(silyl)lanthanum as a radical, in the gas", "ligands": {"SiH3": "silyl"}, "about": "Each species is calculated as one uncharged molecule in vacuum, in its lowest form found, whatever its form in a real solid, liquid or vapour. Molecules are chosen to fill series, and some have never been made.", "series": ["Loss of SiH3 from M(SiH3)Cl2 as a radical, in the gas", "Loss of X from LaCl2X as a radical, in the gas", "Loss of SiH3 from La(SiH3)Z2 as a radical, in the gas"], "method": {"program": "The DFT code, in Gaussian basis sets, with all electrons and scalar relativity (X2C).", "structures": "Shapes, conformers and spins were searched with the learned potential OrbMol-v2. The lowest few of each spin were then relaxed in PBE0-D3(BJ), which also gave the harmonic vibrations. That used x2c-TZVPPall on C and H, and the energies' basis on other atoms.", "energies": "Single points on those structures, each with a search for lower electronic states, in x2c-TZVPPall (quadruple zeta from K on) with added diffuse functions, and with no counterpoise correction. Open shells are unrestricted, and so is a singlet where that lowers it. Each species has the spin that is lowest in ωB97M-V, which is the main method. ωB97M(2) is a double hybrid. Its second-order term can fail badly for a partly filled d shell, above all in the first row.", "CCSD(T)": "On restricted Hartree–Fock orbitals, in x2c-TZVPPall, plus MP2's change on going to x2c-QZVPPall with added diffuse functions. Hf to Hg instead have cc-pwCVTZ-PP and cc-pwCVQZ-PP, with core potentials. The valence is correlated, with any shells just under it, and the rest is frozen. It isn't extrapolated to a complete basis.", "thermal_terms": "An ideal gas at 1 bar, of rigid rotors with PBE0-D3(BJ)'s unscaled harmonic vibrations. The entropy of modes under about 100 cm⁻¹ is damped by Grimme's formula. Only one conformer counts, so entropies and free energies of floppy molecules are rough. All the methods share these terms, and the spin–orbit shift.", "charges_and_bond_orders": "Intrinsic charges and spin populations come from the DFT code's own form of intrinsic atomic orbitals, and bond orders are Wiberg–Mayer indices in similar orbitals.", "spin_orbit_coupling": "Its shift is that of self-consistent two-component PBE0, in a triple-zeta basis with spin–orbit core potentials on heavy atoms. A light degenerate radical has its first-order lowering instead, and a free F, Cl or Br atom has its hydride's shift plus that lowering (an atom's from the DFT code's built-in PBE atom)."}, "check_against_measurements": "This reaction counts as unchecked, as the check had too few cases like it. On 30 measured transition metals' bond enthalpies (nearly all to F, Cl or methyl, and none of them to Zr or Hf), ωB97M-V is off by a mean of 18 kJ/mol (4.8%), and passes the marks that were set beforehand.", "check_of_the_search": "Of 139 random reactions that were searched again, with 2.5 times the effort and other random starts, 0 of 263 species and 2 of 32 saddles came out over 4 kJ/mol lower. The largest fall in a barrier was 41 kJ/mol (13%). The reaction enthalpies moved by a mean of 0.1 kJ/mol (0.04%). That leaves out 1 whose repeat hadn't ended.", "products_less_reactants": {"enthalpy_at_298_K_kJ_per_mol": {"ωB97M-V": 240.5, "PBE0-D3(BJ)": 228.6, "r²SCAN-D4": 217.2, "ωB97M(2)": 228.6, "CCSD(T)": 230.9}, "agreement": "The 5 values agree on its sign. They span 23 kJ/mol, or 10% of ωB97M-V's.", "its_parts_kJ_per_mol": {"ωB97M-V electronic energy": 245.4, "spin–orbit shift": 0.0, "PBE0-D3(BJ) zero-point energy": -4.3, "heating to 298 K": -0.6}, "PBE0-D3(BJ)_entropy_at_298_K_J_per_mol_K": 135, "ωB97M-V_Gibbs_energy_at_1_bar_kJ_per_mol": {"298 K": 200, "500 K": 171, "700 K": 142}, "D3(BJ)_dispersion's_part_of_PBE0's_value_kJ_per_mol": 4.4}, "the_broken_bond_in_PBE0-D3(BJ)": {"ligand": "SiH3", "distances_Å": {"La–Si": 3.032}, "bond_order": 0.85, "relaxed_force_constant_N_per_m": 75, "ligand's_intrinsic_charge_e": -0.38, "ligand's_Bader_charge_e": -0.58, "electronic_energy_to_part_the_unrelaxed_fragments_kJ_per_mol": 241, "their_relaxation_afterwards_kJ_per_mol": {"the rest": 0, "the ligand": -9}}, "ceilings_on_the_rate": {"method": "A rough ceiling, as no path was searched: the equilibrium constant, times the rate at which the two products would rejoin if every collision of hard spheres 5 Å across did so, and at most kT/h. A barrier to rejoining, a change of spin or the need to line up makes the real rate lower, perhaps by powers of ten. It's the forward rate alone, in the high-pressure limit, so a small molecule at a reactor's pressure can be far slower, and a surface far faster. The rates aren't checked against measurements, and an error of 10 kJ/mol changes one 8-fold at 300 °C. The methods share their entropies, whose error can be tenfold too, and isn't in the spread.", "200 °C": {"log10_of_the_rate_per_s": {"ωB97M-V": -9.4, "PBE0-D3(BJ)": -8.1, "r²SCAN-D4": -6.8, "ωB97M(2)": -8.1, "CCSD(T)": -8.4}, "spread_across_methods_in_powers_of_ten": 2.6, "in_ωB97M-V": {"set_by": "the products' parting", "ΔH_kJ_per_mol": 238, "log10_of_the_prefactor_of_exp(−ΔH/RT)_per_s": 16.9}}, "300 °C": {"log10_of_the_rate_per_s": {"ωB97M-V": -4.8, "PBE0-D3(BJ)": -3.7, "r²SCAN-D4": -2.6, "ωB97M(2)": -3.7, "CCSD(T)": -3.9}, "spread_across_methods_in_powers_of_ten": 2.1, "in_ωB97M-V": {"set_by": "the products' parting", "ΔH_kJ_per_mol": 236, "log10_of_the_prefactor_of_exp(−ΔH/RT)_per_s": 16.8}}, "400 °C": {"log10_of_the_rate_per_s": {"ωB97M-V": -1.5, "PBE0-D3(BJ)": -0.6, "r²SCAN-D4": 0.3, "ωB97M(2)": -0.6, "CCSD(T)": -0.8}, "spread_across_methods_in_powers_of_ten": 1.8, "in_ωB97M-V": {"set_by": "the products' parting", "ΔH_kJ_per_mol": 235, "log10_of_the_prefactor_of_exp(−ΔH/RT)_per_s": 16.7}}}, "species": [{"species": "La(SiH3)Cl2", "name": "dichloro(silyl)lanthanum", "formula": "H3Cl2LaSi", "spin": "singlet", "starts_relaxed": {"by the learned potential": 24, "by DFT, until clearly higher": 4}, "in_PBE0-D3(BJ)": {"bonds_to_the_centre": [{"ligand": "SiH3", "count": 1, "distances_Å": {"La–Si": 3.032}, "bond_order": 0.85, "relaxed_force_constant_N_per_m": 75, "ligand's_intrinsic_charge_e": -0.38}, {"ligand": "Cl", "count": 2, "distances_Å": {"La–Cl": 2.554}, "bond_order": 1.08, "relaxed_force_constant_N_per_m": 166, "ligand's_intrinsic_charge_e": -0.36}], "angles_degrees": {"Cl–La–Cl": [117], "Cl–La–Si": [110]}, "centre's_charge_e": {"intrinsic": 1.11, "Bader": 1.95}, "dipole_moment_D": 4.92, "highest_filled_level_eV": -6.45, "orbital_gap_eV": 3.92, "zero_point_energy_kJ_per_mol": 63.9, "entropy_at_298_K_J_per_mol_K": 399, "strongest_harmonic_infrared_bands_[cm⁻¹,km/mol]": [[332, 125], [836, 307], [933, 72], [2132, 242], [2150, 104]], "atoms_Å": "La 0.000 0.000 0.000; Si -2.105 0.782 2.038; H -1.562 1.209 3.367; H -2.974 1.925 1.598; H -3.077 -0.316 2.359; Cl 1.444 2.024 -0.582; Cl 1.201 -2.124 0.753"}}, {"species": "LaCl2", "name": "lanthanum dichloride", "formula": "Cl2La", "spin": "doublet", "⟨S²⟩_in_ωB97M-V": 0.751, "starts_relaxed": {"by the learned potential": 8, "by DFT, until clearly higher": 3}, "in_PBE0-D3(BJ)": {"bonds_to_the_centre": [{"ligand": "Cl", "count": 2, "distances_Å": {"La–Cl": 2.543}, "bond_order": 1.11, "relaxed_force_constant_N_per_m": 169, "ligand's_intrinsic_charge_e": -0.36}], "angles_degrees": {"Cl–La–Cl": [116]}, "centre's_charge_e": {"intrinsic": 0.72, "Bader": 1.41}, "centre's_intrinsic_spin_population": 1.02, "dipole_moment_D": 4.86, "highest_filled_level_eV": -4.35, "orbital_gap_eV": 2.19, "zero_point_energy_kJ_per_mol": 4.2, "entropy_at_298_K_J_per_mol_K": 317, "strongest_harmonic_infrared_bands_[cm⁻¹,km/mol]": [[323, 160]], "atoms_Å": "La 0.000 0.000 0.000; Cl -2.368 -0.686 0.623; Cl 1.252 -1.591 -1.539"}}, {"species": "SiH3", "name": "silyl radical", "formula": "H3Si", "smiles": "[SiH3]", "spin": "doublet", "⟨S²⟩_in_ωB97M-V": 0.751}], "run_times": ["search over shapes, conformers and spins, with the learned potential OrbMol-v2, 3 runs (3 to 7 atoms): 11 to 20 s each on 4 vCPUs (AMD EPYC).", "PBE0-D3(BJ) relaxations and vibrations, in the DFT code, 3 runs (3 to 7 atoms): 9 to 529 s each on 4 vCPUs (AMD EPYC).", "single points in four functionals, with PBE0's charges and bond orders, in the DFT code, 3 runs (3 to 7 atoms): 11 to 192 s each on 4 vCPUs (AMD EPYC).", "PBE0 single points without and with spin–orbit coupling, in the DFT code, 3 runs (3 to 7 atoms): 4 to 23 s each on 4 vCPUs (AMD EPYC).", "CCSD(T) in a triple-zeta basis, and MP2 in a quadruple-zeta one, in the DFT code (7 atoms): 43 s on 16 vCPUs (Intel Xeon).", "CCSD(T) in a triple-zeta basis, and MP2 in a quadruple-zeta one, in the DFT code (3 atoms): 99 s on 8 vCPUs (AMD EPYC).", "CCSD(T) in a triple-zeta basis, and MP2 in a quadruple-zeta one, in the DFT code (4 atoms): 4 s on 4 vCPUs (AMD EPYC).", "PBE0-D3(BJ) single points of the two unrelaxed fragments, in the DFT code (3 atoms): 20 s on 4 vCPUs (AMD EPYC)."]}